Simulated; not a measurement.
{"formula": "Sr2Pb2DyCu3O8", "space_group": "P4/mmm", "property": "Bader charges", "method": {"name": "r²SCAN+U (U = 3 eV on Cu), with Bader's analysis of the density", "program": "our DFT code", "known_error": "In our tests on ten compounds of lanthanides with 4f in the core, our DFT code's charge on the lanthanide was 0.03 to 0.08 e higher than VASP's, and no other element's differed by more."}, "notes": ["Sites are numbered by element in the order of the structure's list, and are given only where an element's atoms differ by 0.05 e or more.", "A Bader charge is not an oxidation state: in a salt it's usually smaller, and in an alloy it also counts how the atoms share the space.", "Our own script averages the atoms' charges, and gives any maximum of the density on a bond between two like atoms of a non-metal or metalloid to those atoms.", "The values leave out spin–orbit coupling.", "The remaining notes are on the crystal's structure and ground state.", "Dy is calculated as trivalent, with its 4f electrons held in the core, so their moment and levels are left out. Its PAW file is pslibrary's, regenerated with an added f projector that was set by agreement with VASP.", "VASP's runs for spin–orbit coupling didn't start from the ground state's filling of the orbitals, and with a U they may have ended in others.", "In our tests on ten oxides and oxychlorides of divalent Cu, the gap in r²SCAN with a U missed measured ones by 0.4 eV on average, and was from 1.0 too narrow to 0.4 too wide.", "The ground state's values with spin–orbit coupling are our DFT code's without it, plus the changes that VASP finds in r²SCAN+U, since our DFT code can't add it with our PAW files that hold 4f electrons in the core.", "r²SCAN+U can choose the wrong magnetic order, or give one to a crystal that really has none.", "Where Cu is beyond divalent, the gap and the moments can be false: r²SCAN with a U gave both to LaCuO₃, whose films are paramagnetic metals (Wang et al., arXiv:2504.07369, 2025)."], "structure": {"cell": {"a": 3.806, "c": 15.803}, "sites": [["Sr", "2g", 0, 0, 0.2194], ["Pb", "2h", 0.5, 0.5, 0.3861], ["Dy", "1a", 0, 0, 0], ["Cu", "1b", 0, 0, 0.5], ["Cu", "2h", 0.5, 0.5, 0.1042], ["O", "2g", 0, 0, 0.3821], ["O", "2h", 0.5, 0.5, 0.2502], ["O", "4i", 0, 0.5, 0.0912]], "relaxed_in": "r²SCAN+U (U = 3 eV on Cu)", "starting_structure": "a calculated one from the Materials Project"}, "values": {"mean_charges_e": {"Sr": 1.62, "Pb": 1.17, "Dy": 2.19, "Cu": 0.91, "O": -1.31}, "charges_of_unlike_sites_e": {"Cu1": 0.5, "Cu2": 1.11, "O1": -1.26, "O2": -1.36, "O3": -1.31}, "mean_basin_volumes_Å3": {"Sr": 16.4, "Pb": 22.2, "Dy": 12.6, "Cu": 11.4, "O": 13.1}}, "ground_state": {"method": "r²SCAN+U", "program": "our DFT code", "energy_above_hull_meV_per_atom": 13, "magnetic_order_without_4f_moments": "antiferromagnetic"}, "run_times": {"this_property": ["Our DFT code, r²SCAN+U single point with Bader charges (32 atoms, 100 k-points, spin-polarised): 42 s on 16 vCPUs (AMD EPYC)."]}}